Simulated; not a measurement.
{"formula": "BaHgSe2", "space_group": "Pmc2_1", "property": "point defect", "of": {"defect": "Hg on Ba's site", "site": ["Ba", "2a", 0, 0.3916, 0.3201]}, "method": {"name": "HSE06 supercell at one k-point, with the atoms held where r²SCAN+rVV10 left them after a search in PBEsol, and corrected for its size", "program": "VASP 6.6.1, with our DFT code for the band gap and the permittivities, and pydefect 0.10.1 for the correction"}, "notes": ["Charges from +2 to −2 were calculated, in a supercell of 64 atoms whose images lie 11.6 Å apart. There, at one mean-value k-point, away from Γ, VASP relaxed 19 defect structures with PBEsol, and then, with r²SCAN+rVV10, the best at each charge that the defect held. A relaxation stops, often at its first step in the second functional, once it is predicted to gain under 4 meV more in the first or 8 meV in the second, and that gain is counted. One that runs out of steps may have up to 50 meV left. The size correction (after Kumagai and Oba) uses a static permittivity of 13.6 to 16.4 by axis. Of two sites it is on the one that is lowest at a charge of 0, by 0.04 eV in PBEsol. Its other charges were started only there, and on another site its levels may differ.", "An electron that might trap itself beside it wasn't sought. This Hg has no valence electron left to give once the defect's charge is 0, so at +2 the further holes are on the host's atoms. Only the nearest neighbours are listed, so longer bonds may be left out.", "The remaining notes are on the crystal's structure and ground state.", "Without spin–orbit coupling, a narrow gap in r²SCAN+rVV10 of a compound of Sb, Te, Hg or Tl can be too wide as well as too narrow."], "caution": "Some of these results are doubtful; see the notes after them.", "values": {"host_band_gap_eV": 1.56, "stable_charges": [2, 0, -2], "further_charges_may_be_stable": true, "transition_levels": [{"charges": "+2/0", "above_valence_band_eV": 0.12, "below_conduction_band_eV": 1.45}, {"charges": "0/-2", "above_valence_band_eV": 1.45, "below_conduction_band_eV": 0.11}]}, "structure": {"cell": {"a": 4.374, "b": 14.906, "c": 7.608}, "sites": [["Ba", "2a", 0, 0.1012, 0], ["Ba", "2a", 0, 0.3916, 0.3201], ["Hg", "2b", 0.5, 0.1433, 0.5066], ["Hg", "2b", 0.5, 0.3515, 0.8395], ["Se", "2a", 0, 0.2263, 0.621], ["Se", "2b", 0.5, 0.0164, 0.2755], ["Se", "2b", 0.5, 0.2603, 0.1116], ["Se", "2b", 0.5, 0.4701, 0.6113]], "relaxed_in": "r²SCAN+rVV10", "starting_structure": "a measured one from the Crystallography Open Database"}, "ground_state": {"method": "r²SCAN+rVV10", "program": "our DFT code", "energy_above_hull_meV_per_atom": 0, "magnetic_order": "none"}, "notes_on_the_results": {"notes": ["VASP then ran HSE06 on five of the defect's structures and on the perfect cell, with the atoms held. Those are the states that were stable in r²SCAN or might become so, and the hybrid hasn't tested any other charge. The valence-band top is the perfect cell's highest level, moved by r²SCAN's step from its k-point to the true top, and the gap of 1.6 eV is HSE06's by our DFT code. These values leave out spin–orbit coupling, which narrows the ground state's gap by 0.08 eV.", "As the Fermi level rises through the gap, the defect's charge goes from +2 to 0, then −2. (+2/0) lies 0.12 eV above the valence-band top and 1.45 eV below the conduction-band bottom. It takes more than one electron at once (negative U), and there the charge +1 lies 0.60 eV higher. (0/−2) lies 1.45 eV above the valence-band top and 0.11 eV below the conduction-band bottom. It takes more than one electron at once, but there the charge −1 lies 0.06 eV higher, so near that a negative U isn't shown.", "Counting from the valence-band top, the study from r²SCAN+rVV10's energies, in the same gap, has (+2/0) at 0.01 eV; (0/−1) at 1.36 eV; (−1/−2) at 1.37 eV.", "At a charge of 0, it has 4 Se at 2.74 to 2.85 Å, where Ba had 7 Se at 3.33 to 3.40 Å (of which 3 Se are now 3.82 to 4.28 Å away), and lies 0.9 Å off the site, and one Se atom has moved 0.8 Å towards the defect's site. At a charge of −2, it has 7 Se at 3.50 to 3.57 Å and 2 Ba at 4.14 Å, where Ba had 7 Se at 3.33 to 3.40 Å. At a charge of +2, it has 5 Se at 2.75 to 3.13 Å, where Ba had 7 Se at 3.33 to 3.40 Å (of which 2 Se are now 3.72 to 4.06 Å away), and lies 0.9 Å off the site, and one Se atom has moved 1.6 Å towards the defect's site, and two Se have formed a bond of 2.39 Å.", "That near the valence-band top, and at so high a charge, (+2/0) may not lie in the gap at all, given the error of the correction for the cell's size. That near the conduction-band bottom, and at so high a charge, (0/−2) may not lie in the gap at all, given the error of the correction for the cell's size."], "on_the_method": {"known_error": "This sort of defect wasn't checked systematically, but donors' levels deeper than 0.1 eV were 0.3 eV from measured ones on average, and anion vacancies' 0.5 eV."}}, "run_times": {"this_property": ["Our DFT code, r²SCAN single point, 2 runs (16 atoms): 19 s (24 k-points) and 53 s (80 k-points) on 4 vCPUs (AMD EPYC).", "Our DFT code, r²SCAN single point with band energies (16 atoms, 24 k-points, bands at 44 k-points): 22 s on 16 vCPUs (Intel Xeon).", "Our DFT code, r²SCAN single point with band energies, 2 runs (16 atoms, 24 k-points): 22 s (bands at 7 k-points) and 26 s (bands at 8 k-points) on 4 vCPUs (AMD EPYC).", "Our DFT code, HSE06 single point with band energies (16 atoms, 30 k-points, bands at 2 k-points): 3.6 min on 32 vCPUs (Intel Xeon).", "Our DFT code, r²SCAN single point with band energies (16 atoms, 40 k-points, bands at 4 k-points): 28 s on 4 vCPUs (AMD EPYC).", "Our DFT code, r²SCAN DFPT Γ-point phonons, permittivity and Born charges with their ground state (16 atoms, 60 k-points, 180-point k-mesh for the density and further k-points of its own for the field's response): 4.5 min on 16 vCPUs (AMD EPYC).", "pydefect, finite-size charge corrections, 24 runs: 2 to 3 s each on 4 vCPUs, summing to 59 s.", "Its runs, timed or not, include those on the perfect crystal, and the semilocal search for the defect's structures."]}}